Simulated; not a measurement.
{"formula": "MnAsS4", "space_group": "C2/m", "property": "surface energy and work function", "of": {"face": "(1 0 0)", "termination": "2 S, with MnAs at 1.33 Å beneath it as cut"}, "method": {"name": "r²SCAN+rVV10 on a slab", "program": "dft", "known_error": "In our r²SCAN tests on four faces of Fe and Ni, work functions were 0.25 to 1.0 eV too low, and Fe's mean surface energy matched measurement; other magnets' are untested."}, "notes": ["The slab was started in the crystal's magnetic order, and no other was tried at the face.", "The surface stress is rough: in our test on one face of a metal, it went from 0.8 to 1.9 N/m with the mesh and the thickness.", "Layers, chains or molecules can stay where the learned potential left them, with forces under the limit, so the outer atoms' moves are unsure.", "The moments are sizes, for each element's outermost atoms, however deep those lie. Each is within a sphere whose radius is about 0.4 of its atom's shortest bond, so a change in that bond at the face changes the value by that alone.", "The cut breaks no bond between nearest neighbours.", "The slab is bare and stoichiometric. A learned potential (PET-OMat) chose its cut and starting positions, from which r²SCAN+rVV10 relaxed it. A reconstruction may have been missed, and no other thickness was tried.", "The remaining notes are on the crystal's structure and ground state.", "Without a U, r²SCAN+rVV10 can turn an insulating sulfide or selenide with moments into a metal, as r²SCAN did GaV₄S₈ in our tests, though most such metals had no gap in HSE06 either.", "r²SCAN+rVV10 can give a metal moments that are too large, or that the real one lacks, and can choose the wrong order."], "caution": "The crystal's structure or ground state is in some doubt; see the notes after the results.", "structure": {"cell": {"a": 11.625, "b": 3.39, "c": 5.941, "beta": 99.62}, "sites": [["Mn", "2a", 0, 0, 0], ["As", "2d", 0, 0.5, 0.5], ["S", "4i", 0.1188, 0, 0.3536], ["S", "4i", 0.386, 0, 0.1213]], "relaxed_in": "r²SCAN+rVV10", "starting_structure": "a calculated one from the Alexandria database", "slab": {"atoms": 12, "thickness_A": 11.5, "surface_cell": {"a": 3.39, "b": 5.94, "gamma": 90.0}}}, "values": {"surface_energy_J_per_m2": 0.16, "cleavage_energy_meV_per_A2": 20.4, "work_function_eV": 5.72, "tensile_surface_stress_averaged_over_directions_N_per_m": 0.1, "outer_atoms_move_out_from_slab_middle_A": {"S": 0.0}, "moment_within_spheres_of_topmost_atoms_μB": {"Mn": 2.69}, "their_moment_within_spheres_in_the_crystal_μB": {"Mn": 2.7}}, "ground_state": {"method": "r²SCAN+rVV10", "program": "dft", "energy_above_hull_meV_per_atom": 52, "magnetic_order": "ferromagnetic", "kind_of_order_is_decided_in_this_method": false}, "notes_on_the_results": {"notes": ["The remaining notes are on the crystal's structure and ground state.", "The magnetic order is undecided, since the lowest states are too close to rank with confidence."]}, "run_times": {"this_property": ["The learned potential PET-OMat, first guess at the structure, which DFT may not use (6 atoms): 7 s on 4 vCPUs (AMD EPYC).", "The learned potential PET-OMat, screening and relaxations of candidate slabs (at most 96 atoms, 15 faces): 3.0 min on 16 vCPUs (AMD EPYC).", "r²SCAN+rVV10 relaxation in a fixed cell (12 atoms, 77 k-points, spin-polarised, cell with vacuum, 3 steps): 17 s on 16 vCPUs (AMD EPYC).", "r²SCAN+rVV10 single point, 2 runs (spin-polarised): 25 s (12 atoms, 160 k-points, cell with vacuum) and 41 s (6 atoms, 1,920 k-points) on 16 vCPUs (AMD EPYC).", "Together these used 71 vCPU-minutes."]}}